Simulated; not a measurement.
{"formula": "Cs2CuNbSe4", "space_group": "Fddd", "property": "relaxed structure and ground state", "method": {"name": "PBE", "program": "dft", "in_general": "The crystal is relaxed with density functional theory in a plane-wave PAW code, using PBE, a GGA functional, with spin. DFT starts from a learned potential's guess (PET-MAD or PET-OMat) where that lies near the starting structure, and from the starting structure too where the guess goes far. A few collinear magnetic orders are tried wherever a moment survives, and the relaxation keeps the starting symmetry unless such an order lowers it. All this is at 0 K, for perfectly ordered crystals, without zero-point energy, spin–orbit coupling, a Hubbard U or long-range dispersion forces."}, "structure": {"origin_choice": 2, "cell": {"a": 5.82, "b": 14.981, "c": 26.163}, "sites": [["Cs", "16g", 0.125, 0.125, 0.4474], ["Cu", "8a", 0.125, 0.125, 0.125], ["Nb", "8b", 0.125, 0.125, 0.625], ["Se", "32h", 0.1201, 0.2819, 0.928]], "relaxed_in": "PBE", "starting_structure": "a measured one from the Crystallography Open Database", "before_relaxation": {"space_group": "Fddd", "origin_choice": 2, "cell": {"a": 5.804, "b": 14.486, "c": 25.418}, "sites": [["Cs", "16g", 0.125, 0.125, 0.4469], ["Cu", "8a", 0.125, 0.125, 0.125], ["Nb", "8b", 0.125, 0.125, 0.625], ["Se", "32h", 0.1181, 0.2796, 0.9292]]}}, "values": {"volume_Å3_per_atom": 35.65, "density_g_per_cm3": 4.3, "formation_energy_eV_per_atom": -1.009, "band_gap_eV": 1.65, "least_direct_gap_eV": 1.97, "magnetic_order": "none"}, "measured": ["Measured at 293 K: a = 5.804 Å, b = 14.486 Å and c = 25.418 Å (Rumpf et al., European Journal of Solid State and Inorganic Chemistry 34, 1187, 1997; COD 4030903). The relaxed volume is 6.7% larger. In the measured cell, the relaxed fractional coordinates put every atom within 0.05 Å of its measured place."], "notes_on_the_results": {"notes": ["Relaxed Cs₂CuNbSe₄: space group Fddd, 16 atoms in the primitive cell, 35.65 Å³ per atom, 4.30 g/cm³", "Neighbours: Cs has 8 Se at 3.75 to 4.04 Å. Cu has 4 Se at 2.46 Å and 2 Nb at 2.91 Å [CuSe₄ tetrahedron]. Nb has 4 Se at 2.43 Å and 2 Cu at 2.91 Å [NbSe₄ tetrahedron]. Se has 1 Nb at 2.43 Å, 1 Cu at 2.46 Å (Nb–Se–Cu 73°) and 4 Cs at 3.75 to 4.04 Å.", "Formation energy: −1.009 eV per atom, from bcc Cs (space group Im-3m), fcc Cu (space group Fm-3m), bcc Nb (space group Im-3m) and trigonal Se (space group P3_121).", "Magnetism: no moments survive from a start with parallel spins.", "Band gap (PBE): 1.65 eV, indirect, from a point near k = (0.52, 0.12, 0.92) to Γ. The least direct gap is 1.97 eV, at a point near k = (0.47, 0, 0). Here k is in the reciprocal axes of the conventional cell."]}, "run_times": {"this_calculation": ["PBE single point (16 atoms, 20 k-points, spin-polarised): 19 s on 4 vCPUs (AMD EPYC).", "PBE relaxation, 2 runs (16 atoms, 20 k-points): 21 s (4 steps) and 27 s (6 steps) on 4 vCPUs (AMD EPYC).", "PBE relaxation (16 atoms, 80 k-points, 2 steps): 21 s on 16 vCPUs (Intel Xeon).", "PBE single point with band energies (16 atoms, 20 k-points, bands at 45 k-points): 14 s on 16 vCPUs (AMD EPYC).", "PBE single point with band energies, 2 runs (16 atoms, 20 k-points): 18 s (bands at 15 k-points) and 24 s (bands at 33 k-points) on 4 vCPUs (AMD EPYC).", "Together these used 17 vCPU-minutes."]}}